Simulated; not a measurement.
{"material": "amorphous Sc₀.₇Mg₀.₃O₁.₃₅ on SiGe₃", "family": "amorphous insulators on silicon, germanium and other cubic channels", "design": {"channel": "SiGe3", "host": "Sc", "guest": "Mg", "share": 0.3, "nitrogen": 0}, "what": "one periodic stack of amorphous Sc₀.₇Mg₀.₃O₁.₃₅ and SiGe₃(001), with two interfaces", "formula": "Mg17Sc40Ge64O93Si24", "method": "A stack is periodic, with two abrupt interfaces on SiGe₃(001), and has no native oxide, interlayer, hydrogen or fixed charge. The insulator has just enough extra anions to take the electrons of the faces' cut bonds. The channel is an unstrained, ordered cell of eight atoms, and not a random alloy. The insulator was melted and quenched between the faces by the learned potential PET-MAD, with every mass set to 25 u, under restraints that keep the channel whole, its back bonds free of anions, the anions apart and the film unpolarised. Then r²SCAN relaxed it for up to about eight steps at one k-point, with the channel's inner planes held, and lined up the two sides by the potentials at their atoms. The insulator's edges are medians over 6 cells of the glass alone, which PET-MAD quenched and r²SCAN relaxed. They are from PBE0 with 1/ε∞ of exact exchange, in one snapshot of PET-MAD's zero-point and 300 K vibrations. The channel's edges are HSE06's at r²SCAN's lattice, with the valence edge raised as spin–orbit coupling raises r²SCAN's. The code is our DFT code, but for the channel's lattice and spin–orbit shift and the glass's ε∞, which are VASP's.", "check_against_measurements": {"summary": "This method failed its check, against internal photoemission from one group on 12 channels and photoemission from seven groups on silicon. Between channels, a change in the insulator's conduction edge over the channel's valence edge was 0.68 eV off (root mean square), where 0.5 was allowed and predicting no change gives 0.70. A change of insulator was 0.69 eV off for electrons, against 0.64, and 0.87 for holes, against 0.92. Without silica, both were about twice as far off as predicting no change. Against internal photoemission, the conduction edges of insulators other than silica lay 0.5 eV too low on silicon, on average, and 0.5 eV too high on germanium. Barriers for holes were 0.7 eV too high on average, and Al₂O₃'s and HfO₂'s on silicon 0.9 to 2.3 eV too high. Nine of the alloy channels weren't compared, SiGe among them. The channel's gap, which the barrier for electrons subtracts, is unchecked, as are the density, the permittivity and the bonds.", "properties": {}}, "caveats": ["The potential feels no long-range field, and it sets where the ions near the interface end up, and so the interface's dipole. Melting eight pairs again in r²SCAN moved their mean barriers by up to 0.7 eV, and the standard errors leave that out.", "A stack has a gap if r²SCAN gives it over 0.3 eV at its one k-point. The others are averaged in, and the mean is unsound if they are the majority.", "By our own rule, a cell is partly crystallised if its cations' strongest Bragg peak is over half a perfect crystal's. Glassy ones have 0.15 to 0.4 of it, and some lie between.", "The hybrid's gaps of these glasses can miss those of real films by about 2 eV either way. Silica's is 9.9 eV against a measured 8.9 (Afanas'ev and Stesmans, 2000)."], "this_stack": {"electron_barrier_ev": 2.198, "hole_barrier_ev": 2.83, "r2scan_gap_at_one_k_point_ev": 0.871}, "mean_of_all_stacks": {"electron_barrier_ev": 2.431, "hole_barrier_ev": 2.596, "percent_with_a_gap": 90.0}, "partly_crystallised": false, "strongest_bragg_peak_of_the_cations": 0.299, "mean_atom_of_the_channel_faces": {"bonds_to_insulator_anions": 2.0, "bonds_to_insulator_cations": 0.062, "bonds_along_the_face": 0.0, "share_with_under_four_bonds": 0.062}, "largest_force_left_ev_angstrom": 0.055, "quench_ps": 14.4, "structure_from_learned_potential": {"lattice_angstrom": [[11.229, 0.0, 0.0], [0.0, 11.229, 0.0], [0.0, 0.0, 31.796]], "sites_fractional": [["Ge", 0.0281, 0.0177, 0.4374], ["Ge", 0.2298, 0.2275, 0.445], ["Ge", 0.0263, 0.5225, 0.4433], ["Ge", 0.2357, 0.7346, 0.4381], ["Ge", 0.5232, 0.0321, 0.4419], ["Ge", 0.7394, 0.2516, 0.4474], ["Ge", 0.5281, 0.5271, 0.4363], ["Ge", 0.7363, 0.7374, 0.4416], ["Ge", 0.3742, 0.128, 0.3971], ["Ge", 0.3767, 0.6264, 0.3947], ["Ge", 0.8736, 0.1303, 0.4004], ["Ge", 0.8795, 0.6252, 0.3982], ["Si", 0.1315, 0.3788, 0.4], ["Si", 0.136, 0.8807, 0.394], ["Si", 0.6427, 0.3864, 0.3962], ["Si", 0.6334, 0.8864, 0.399], ["Si", 0.2557, 0.0027, 0.3523], ["Si", 0.2523, 0.4969, 0.354], ["Si", 0.7546, 0.0036, 0.3546], ["Si", 0.7586, 0.505, 0.3525], ["Ge", 0.0015, 0.2561, 0.3558], ["Ge", 0.0025, 0.7557, 0.3541], ["Ge", 0.5058, 0.2586, 0.3551], ["Ge", 0.5046, 0.7595, 0.3546], ["Ge", 0.1264, 0.1236, 0.309], ["Ge", 0.3736, 0.3764, 0.309], ["Ge", 0.1264, 0.6236, 0.309], ["Ge", 0.3736, 0.8764, 0.309], ["Ge", 0.6264, 0.1236, 0.309], ["Ge", 0.8736, 0.3764, 0.309], ["Ge", 0.6264, 0.6236, 0.309], ["Ge", 0.8736, 0.8764, 0.309], ["Ge", 0.0014, 0.9986, 0.2639], ["Ge", 0.2486, 0.2514, 0.2639], ["Ge", 0.0014, 0.4986, 0.2639], ["Ge", 0.2486, 0.7514, 0.2639], ["Ge", 0.5014, 0.9986, 0.2639], ["Ge", 0.7486, 0.2514, 0.2639], ["Ge", 0.5014, 0.4986, 0.2639], ["Ge", 0.7486, 0.7514, 0.2639], ["Ge", 0.3736, 0.1236, 0.2197], ["Ge", 0.3736, 0.6236, 0.2197], ["Ge", 0.8736, 0.1236, 0.2197], ["Ge", 0.8736, 0.6236, 0.2197], ["Si", 0.1264, 0.3764, 0.2197], ["Si", 0.1264, 0.8764, 0.2197], ["Si", 0.6264, 0.3764, 0.2197], ["Si", 0.6264, 0.8764, 0.2197], ["Si", 0.2486, 0.9986, 0.1766], ["Si", 0.2486, 0.4986, 0.1766], ["Si", 0.7486, 0.9986, 0.1766], ["Si", 0.7486, 0.4986, 0.1766], ["Ge", 0.0014, 0.2514, 0.1766], ["Ge", 0.0014, 0.7514, 0.1766], ["Ge", 0.5014, 0.2514, 0.1766], ["Ge", 0.5014, 0.7514, 0.1766], ["Ge", 0.1264, 0.1236, 0.1324], ["Ge", 0.3736, 0.3764, 0.1324], ["Ge", 0.1264, 0.6236, 0.1324], ["Ge", 0.3736, 0.8764, 0.1324], ["Ge", 0.6264, 0.1236, 0.1324], ["Ge", 0.8736, 0.3764, 0.1324], ["Ge", 0.6264, 0.6236, 0.1324], ["Ge", 0.8736, 0.8764, 0.1324], ["Ge", 0.0087, 0.9949, 0.0858], ["Ge", 0.253, 0.2501, 0.0847], ["Ge", 0.0054, 0.4955, 0.0838], ["Ge", 0.2534, 0.7507, 0.0867], ["Ge", 0.4979, 0.0017, 0.0866], ["Ge", 0.7537, 0.2477, 0.0884], ["Ge", 0.5075, 0.4923, 0.0863], ["Ge", 0.7526, 0.7475, 0.0862], ["Ge", 0.3629, 0.1113, 0.0385], ["Ge", 0.3782, 0.6168, 0.044], ["Ge", 0.881, 0.1242, 0.0444], ["Ge", 0.8652, 0.6135, 0.038], ["Si", 0.1436, 0.3824, 0.0375], ["Si", 0.1466, 0.8865, 0.0404], ["Si", 0.6352, 0.3668, 0.0428], ["Si", 0.6358, 0.8827, 0.0455], ["Si", 0.2869, 0.9555, 0.9803], ["Si", 0.2419, 0.5357, 0.9928], ["Si", 0.7404, 0.0196, 0.0019], ["Si", 0.7694, 0.4532, 0.9934], ["Ge", 0.0, 0.258, 0.9993], ["Ge", 0.0271, 0.7343, 0.0072], ["Ge", 0.5227, 0.2234, 0.0005], ["Ge", 0.5085, 0.7545, 0.0048], ["Sc", 0.6895, 0.6785, 0.5348], ["O", 0.4992, 0.2732, 0.949], ["O", 0.5217, 0.4371, 0.7176], ["Mg", 0.1313, 0.1908, 0.8844], ["Sc", 0.8719, 0.0921, 0.6827], ["Sc", 0.2044, 0.8795, 0.8806], ["Sc", 0.4204, 0.1601, 0.9038], ["O", 0.058, 0.0172, 0.5664], ["O", 0.2738, 0.4559, 0.6301], ["O", 0.5741, 0.0853, 0.5831], ["Sc", 0.9488, 0.9148, 0.8495], ["Sc", 0.3377, 0.7167, 0.7197], ["Sc", 0.4443, 0.8877, 0.9194], ["O", 0.0152, 0.435, 0.6811], ["O", 0.5336, 0.322, 0.5536], ["O", 0.6444, 0.0677, 0.8086], ["Mg", 0.7132, 0.8282, 0.9296], ["O", 0.8242, 0.4436, 0.7412], ["Sc", 0.9373, 0.8287, 0.7544], ["O", 0.3788, 0.0899, 0.778], ["Sc", 0.3889, 0.0661, 0.6064], ["O", 0.4746, 0.9954, 0.4914], ["O", 0.8868, 0.2952, 0.8126], ["Sc", 0.2459, 0.2396, 0.7664], ["O", 0.7817, 0.8449, 0.7913], ["O", 0.8729, 0.7241, 0.6556], ["O", 0.0148, 0.9586, 0.7923], ["O", 0.5716, 0.1872, 0.7346], ["O", 0.7947, 0.7801, 0.5725], ["O", 0.0329, 0.7828, 0.5572], ["O", 0.6174, 0.9126, 0.7265], ["O", 0.202, 0.9045, 0.9432], ["O", 0.7679, 0.0183, 0.6386], ["O", 0.3129, 0.7889, 0.4807], ["O", 0.0261, 0.2494, 0.5526], ["O", 0.8078, 0.8004, 0.8783], ["Sc", 0.4683, 0.284, 0.4995], ["O", 0.2777, 0.5601, 0.8348], ["Mg", 0.6921, 0.1799, 0.5452], ["O", 0.6426, 0.1181, 0.9885], ["O", 0.0157, 0.1862, 0.9499], ["O", 0.1117, 0.8187, 0.7306], ["Sc", 0.6175, 0.7453, 0.7662], ["O", 0.2853, 0.2663, 0.6982], ["O", 0.6217, 0.6357, 0.4639], ["O", 0.1372, 0.3866, 0.7564], ["O", 0.1374, 0.1025, 0.7343], ["Sc", 0.9334, 0.1311, 0.5848], ["O", 0.7131, 0.4641, 0.9473], ["Sc", 0.0439, 0.3678, 0.8242], ["O", 0.4733, 0.1085, 0.6636], ["O", 0.9396, 0.6585, 0.7312], ["O", 0.6616, 0.5875, 0.7925], ["Sc", 0.6801, 0.9369, 0.5854], ["Mg", 0.8998, 0.6592, 0.8618], ["O", 0.5586, 0.5781, 0.6017], ["Mg", 0.9939, 0.1355, 0.7806], ["O", 0.5561, 0.8049, 0.5508], ["Sc", 0.9941, 0.4938, 0.7436], ["O", 0.0423, 0.3505, 0.8849], ["Sc", 0.1773, 0.1482, 0.5434], ["Sc", 0.1933, 0.4244, 0.6872], ["O", 0.1299, 0.209, 0.8152], ["Mg", 0.637, 0.168, 0.6379], ["O", 0.9452, 0.4927, 0.5935], ["Sc", 0.5213, 0.204, 0.7997], ["Sc", 0.1751, 0.1269, 0.6717], ["O", 0.8591, 0.926, 0.7118], ["O", 0.1268, 0.6239, 0.9858], ["O", 0.7904, 0.2839, 0.5879], ["Sc", 0.3974, 0.8678, 0.5247], ["Sc", 0.5176, 0.4813, 0.7763], ["Mg", 0.0504, 0.7135, 0.6859], ["Sc", 0.8871, 0.0915, 0.9179], ["Sc", 0.3526, 0.4115, 0.857], ["O", 0.7447, 0.5136, 0.5444], ["O", 0.6496, 0.3438, 0.7946], ["O", 0.3625, 0.7535, 0.8898], ["O", 0.9706, 0.4628, 0.4889], ["Mg", 0.1374, 0.6501, 0.8239], ["O", 0.7909, 0.242, 0.9033], ["O", 0.8039, 0.9646, 0.9595], ["Sc", 0.1949, 0.9392, 0.7614], ["Mg", 0.5996, 0.3651, 0.9089], ["O", 0.1295, 0.6338, 0.459], ["O", 0.4929, 0.4866, 0.8818], ["O", 0.7866, 0.7745, 0.4921], ["Sc", 0.9114, 0.8845, 0.5304], ["Sc", 0.729, 0.8396, 0.6753], ["O", 0.6011, 0.9335, 0.9006], ["O", 0.5967, 0.1728, 0.462], ["Sc", 0.6784, 0.9146, 0.8444], ["O", 0.8059, 0.0349, 0.5506], ["O", 0.1271, 0.1183, 0.4663], ["Sc", 0.9416, 0.6788, 0.5988], ["O", 0.2591, 0.8388, 0.8137], ["Mg", 0.7416, 0.1917, 0.8447], ["O", 0.4167, 0.6685, 0.6645], ["Mg", 0.7382, 0.0012, 0.7597], ["Sc", 0.4785, 0.0218, 0.7196], ["Sc", 0.883, 0.3804, 0.6404], ["O", 0.2037, 0.6043, 0.697], ["O", 0.3222, 0.7583, 0.5863], ["O", 0.8273, 0.5034, 0.8684], ["O", 0.051, 0.7622, 0.859], ["O", 0.5356, 0.3471, 0.6382], ["Sc", 0.1657, 0.8759, 0.5892], ["O", 0.4622, 0.4369, 0.4742], ["Sc", 0.885, 0.3864, 0.911], ["Mg", 0.3883, 0.7068, 0.8279], ["O", 0.7418, 0.4853, 0.6501], ["Mg", 0.4678, 0.2801, 0.6918], ["O", 0.3936, 0.3446, 0.7962], ["O", 0.6596, 0.6783, 0.7035], ["O", 0.9643, 0.9324, 0.4753], ["O", 0.0545, 0.0201, 0.884], ["Mg", 0.4039, 0.952, 0.8171], ["O", 0.3503, 0.8921, 0.7279], ["O", 0.3857, 0.8453, 0.9855], ["O", 0.0081, 0.1564, 0.6474], ["O", 0.3218, 0.5188, 0.9525], ["O", 0.2915, 0.2463, 0.4969], ["O", 0.3785, 0.0454, 0.9539], ["O", 0.8437, 0.1405, 0.746], ["O", 0.8956, 0.3802, 0.9814], ["O", 0.2907, 0.262, 0.8865], ["Mg", 0.8095, 0.5937, 0.6948], ["O", 0.5626, 0.7306, 0.9514], ["O", 0.1107, 0.7297, 0.6296], ["O", 0.3544, 0.996, 0.8742], ["O", 0.4408, 0.6523, 0.7659], ["Mg", 0.4361, 0.6121, 0.9199], ["O", 0.8234, 0.0385, 0.8611], ["O", 0.5312, 0.8295, 0.8166], ["Sc", 0.491, 0.7392, 0.6076], ["Sc", 0.7838, 0.4616, 0.8073], ["O", 0.595, 0.8562, 0.6343], ["O", 0.5481, 0.23, 0.8645], ["Sc", 0.7338, 0.2809, 0.736], ["O", 0.2399, 0.9957, 0.639], ["O", 0.2953, 0.9861, 0.5556], ["Sc", 0.651, 0.4265, 0.589], ["Sc", 0.2592, 0.6309, 0.6306], ["O", 0.2951, 0.2071, 0.5899], ["O", 0.772, 0.2436, 0.6747], ["Sc", 0.5678, 0.5381, 0.6686], ["Mg", 0.3919, 0.3495, 0.6013], ["O", 0.7753, 0.2795, 0.5], ["Sc", 0.8989, 0.3965, 0.5395], ["O", 0.9955, 0.5467, 0.8084]]}, "structure_after_r2scan": {"lattice_angstrom": [[11.229, 0.0, 0.0], [0.0, 11.229, 0.0], [0.0, 0.0, 31.796]], "sites_fractional": [["Ge", 0.0153, 0.0158, 0.4372], ["Ge", 0.2182, 0.2255, 0.4441], ["Ge", 0.0119, 0.5193, 0.4432], ["Ge", 0.2214, 0.7317, 0.4385], ["Ge", 0.5112, 0.0289, 0.4414], ["Ge", 0.7243, 0.2491, 0.4479], ["Ge", 0.5177, 0.5273, 0.4358], ["Ge", 0.7269, 0.7393, 0.4397], ["Ge", 0.3648, 0.1262, 0.3969], ["Ge", 0.3671, 0.6279, 0.3951], ["Ge", 0.8642, 0.1305, 0.4007], ["Ge", 0.871, 0.6249, 0.3978], ["Si", 0.1229, 0.3789, 0.4004], ["Si", 0.1274, 0.8805, 0.3948], ["Si", 0.634, 0.3869, 0.3968], ["Si", 0.6264, 0.8883, 0.3982], ["Si", 0.2503, 0.9982, 0.3519], ["Si", 0.2486, 0.4948, 0.3537], ["Si", 0.7514, 0.0022, 0.3538], ["Si", 0.7538, 0.5015, 0.3522], ["Ge", 0.9978, 0.2537, 0.3555], ["Ge", 0.9991, 0.7532, 0.3537], ["Ge", 0.502, 0.2556, 0.3551], ["Ge", 0.5005, 0.757, 0.3543], ["Ge", 0.1264, 0.1236, 0.309], ["Ge", 0.3736, 0.3764, 0.309], ["Ge", 0.1264, 0.6236, 0.309], ["Ge", 0.3736, 0.8764, 0.309], ["Ge", 0.6264, 0.1236, 0.309], ["Ge", 0.8736, 0.3764, 0.309], ["Ge", 0.6264, 0.6236, 0.309], ["Ge", 0.8736, 0.8764, 0.309], ["Ge", 0.0014, 0.9986, 0.2639], ["Ge", 0.2486, 0.2514, 0.2639], ["Ge", 0.0014, 0.4986, 0.2639], ["Ge", 0.2486, 0.7514, 0.2639], ["Ge", 0.5014, 0.9986, 0.2639], ["Ge", 0.7486, 0.2514, 0.2639], ["Ge", 0.5014, 0.4986, 0.2639], ["Ge", 0.7486, 0.7514, 0.2639], ["Ge", 0.3736, 0.1236, 0.2197], ["Ge", 0.3736, 0.6236, 0.2197], ["Ge", 0.8736, 0.1236, 0.2197], ["Ge", 0.8736, 0.6236, 0.2197], ["Si", 0.1264, 0.3764, 0.2197], ["Si", 0.1264, 0.8764, 0.2197], ["Si", 0.6264, 0.3764, 0.2197], ["Si", 0.6264, 0.8764, 0.2197], ["Si", 0.2486, 0.9986, 0.1766], ["Si", 0.2486, 0.4986, 0.1766], ["Si", 0.7486, 0.9986, 0.1766], ["Si", 0.7486, 0.4986, 0.1766], ["Ge", 0.0014, 0.2514, 0.1766], ["Ge", 0.0014, 0.7514, 0.1766], ["Ge", 0.5014, 0.2514, 0.1766], ["Ge", 0.5014, 0.7514, 0.1766], ["Ge", 0.1264, 0.1236, 0.1324], ["Ge", 0.3736, 0.3764, 0.1324], ["Ge", 0.1264, 0.6236, 0.1324], ["Ge", 0.3736, 0.8764, 0.1324], ["Ge", 0.6264, 0.1236, 0.1324], ["Ge", 0.8736, 0.3764, 0.1324], ["Ge", 0.6264, 0.6236, 0.1324], ["Ge", 0.8736, 0.8764, 0.1324], ["Ge", 0.0068, 0.9946, 0.0869], ["Ge", 0.2505, 0.2497, 0.085], ["Ge", 0.0029, 0.4944, 0.0838], ["Ge", 0.2534, 0.7491, 0.0872], ["Ge", 0.4972, 0.0005, 0.087], ["Ge", 0.7533, 0.2462, 0.0883], ["Ge", 0.5055, 0.4927, 0.0871], ["Ge", 0.7514, 0.7468, 0.0869], ["Ge", 0.3615, 0.1111, 0.0391], ["Ge", 0.3742, 0.6127, 0.0438], ["Ge", 0.8753, 0.117, 0.0438], ["Ge", 0.8545, 0.6095, 0.0377], ["Si", 0.1355, 0.3763, 0.0369], ["Si", 0.1436, 0.8867, 0.0413], ["Si", 0.6271, 0.3622, 0.0437], ["Si", 0.6298, 0.8769, 0.0457], ["Si", 0.2869, 0.9626, 0.9835], ["Si", 0.2342, 0.5294, 0.9945], ["Si", 0.731, 0.0133, 0.0021], ["Si", 0.7583, 0.4468, 0.9945], ["Ge", 0.9888, 0.2537, 0.9986], ["Ge", 0.031, 0.7207, 0.019], ["Ge", 0.5181, 0.2194, 0.0006], ["Ge", 0.4986, 0.7529, 0.0051], ["Sc", 0.6698, 0.6809, 0.5313], ["O", 0.4871, 0.2711, 0.9498], ["O", 0.4631, 0.4372, 0.7166], ["Mg", 0.1082, 0.1906, 0.8853], ["Sc", 0.8435, 0.0854, 0.6829], ["Sc", 0.1874, 0.8779, 0.884], ["Sc", 0.4046, 0.1578, 0.9046], ["O", 0.0363, 0.0167, 0.5651], ["O", 0.2467, 0.4493, 0.6309], ["O", 0.5478, 0.0793, 0.5846], ["Sc", 0.9303, 0.9033, 0.8524], ["Sc", 0.2952, 0.7172, 0.7194], ["Sc", 0.4288, 0.8851, 0.9201], ["O", 0.9824, 0.4292, 0.6823], ["O", 0.5176, 0.3144, 0.5531], ["O", 0.6184, 0.062, 0.8091], ["Mg", 0.6979, 0.8205, 0.9287], ["O", 0.794, 0.4402, 0.7435], ["Sc", 0.9083, 0.8198, 0.7557], ["O", 0.3514, 0.0888, 0.7788], ["Sc", 0.3616, 0.063, 0.6061], ["O", 0.466, 0.9829, 0.4903], ["O", 0.8408, 0.29, 0.8139], ["Sc", 0.2139, 0.2354, 0.7682], ["O", 0.7514, 0.8356, 0.7899], ["O", 0.8424, 0.7171, 0.6552], ["O", 0.9884, 0.9453, 0.794], ["O", 0.5437, 0.1829, 0.7345], ["O", 0.7718, 0.7803, 0.5713], ["O", 0.008, 0.7818, 0.5578], ["O", 0.5882, 0.9074, 0.7262], ["O", 0.1992, 0.9176, 0.9458], ["O", 0.7354, 0.0091, 0.6409], ["O", 0.294, 0.7796, 0.4829], ["O", 0.005, 0.2493, 0.5518], ["O", 0.7904, 0.788, 0.8773], ["Sc", 0.4544, 0.2852, 0.4981], ["O", 0.2624, 0.5609, 0.8347], ["Mg", 0.6678, 0.1786, 0.5469], ["O", 0.6368, 0.1144, 0.9882], ["O", 0.0019, 0.1856, 0.9485], ["O", 0.0939, 0.8, 0.7341], ["Sc", 0.5801, 0.7404, 0.7648], ["O", 0.2503, 0.2582, 0.6998], ["O", 0.6113, 0.6387, 0.462], ["O", 0.1019, 0.379, 0.7585], ["O", 0.1064, 0.0915, 0.7358], ["Sc", 0.9133, 0.1315, 0.5842], ["O", 0.7005, 0.4592, 0.9486], ["Sc", 0.0016, 0.3584, 0.8231], ["O", 0.4389, 0.1013, 0.6647], ["O", 0.9077, 0.6541, 0.7307], ["O", 0.6177, 0.5838, 0.7927], ["Sc", 0.6559, 0.9322, 0.5863], ["Mg", 0.8816, 0.6451, 0.8607], ["O", 0.5145, 0.5612, 0.6046], ["Mg", 0.9677, 0.1188, 0.78], ["O", 0.5331, 0.7948, 0.5511], ["Sc", 0.9643, 0.4918, 0.7444], ["O", 0.0179, 0.3497, 0.8837], ["Sc", 0.1565, 0.146, 0.542], ["Sc", 0.1619, 0.4175, 0.6865], ["O", 0.0938, 0.2011, 0.8161], ["Mg", 0.6042, 0.1639, 0.64], ["O", 0.9182, 0.4903, 0.5942], ["Sc", 0.4941, 0.2029, 0.7993], ["Sc", 0.1462, 0.1176, 0.6733], ["O", 0.8347, 0.918, 0.7124], ["O", 0.1215, 0.6227, 0.9891], ["O", 0.7699, 0.2832, 0.5881], ["Sc", 0.3784, 0.8647, 0.5248], ["Sc", 0.4705, 0.4805, 0.7757], ["Mg", 0.0206, 0.7078, 0.686], ["Sc", 0.8713, 0.0842, 0.9184], ["Sc", 0.3256, 0.4097, 0.8597], ["O", 0.7179, 0.5161, 0.5459], ["O", 0.607, 0.3467, 0.7902], ["O", 0.3401, 0.7521, 0.8916], ["O", 0.9502, 0.4628, 0.4887], ["Mg", 0.1166, 0.6438, 0.8256], ["O", 0.7727, 0.2327, 0.9051], ["O", 0.7909, 0.9556, 0.9594], ["Sc", 0.1679, 0.9316, 0.7639], ["Mg", 0.5805, 0.3654, 0.9092], ["O", 0.1139, 0.6316, 0.4587], ["O", 0.4701, 0.4816, 0.8828], ["O", 0.7726, 0.7778, 0.4906], ["Sc", 0.8909, 0.8864, 0.5304], ["Sc", 0.7003, 0.8337, 0.6758], ["O", 0.5857, 0.924, 0.9002], ["O", 0.581, 0.171, 0.4618], ["Sc", 0.6575, 0.9046, 0.8433], ["O", 0.7828, 0.0341, 0.5523], ["O", 0.1135, 0.1188, 0.4655], ["Sc", 0.9132, 0.677, 0.5985], ["O", 0.2367, 0.8438, 0.8169], ["Mg", 0.7144, 0.1782, 0.848], ["O", 0.3811, 0.6697, 0.665], ["Mg", 0.709, 0.9938, 0.7596], ["Sc", 0.4483, 0.0176, 0.7205], ["Sc", 0.8529, 0.3764, 0.6408], ["O", 0.1692, 0.5948, 0.6963], ["O", 0.2952, 0.7544, 0.5863], ["O", 0.7974, 0.4935, 0.8681], ["O", 0.0352, 0.7537, 0.8632], ["O", 0.5092, 0.3326, 0.639], ["Sc", 0.1423, 0.8725, 0.5886], ["O", 0.4535, 0.4417, 0.4754], ["Sc", 0.8611, 0.3802, 0.9111], ["Mg", 0.3638, 0.7105, 0.8283], ["O", 0.709, 0.4786, 0.651], ["Mg", 0.433, 0.2739, 0.6922], ["O", 0.3585, 0.3385, 0.7987], ["O", 0.6267, 0.6706, 0.7036], ["O", 0.9541, 0.9319, 0.476], ["O", 0.0339, 0.0129, 0.8863], ["Mg", 0.3818, 0.9543, 0.8187], ["O", 0.3189, 0.8923, 0.7284], ["O", 0.3755, 0.8436, 0.9877], ["O", 0.9806, 0.1488, 0.6478], ["O", 0.3035, 0.514, 0.9517], ["O", 0.2784, 0.2457, 0.4959], ["O", 0.3842, 0.0432, 0.9555], ["O", 0.8172, 0.1313, 0.7466], ["O", 0.8838, 0.3753, 0.982], ["O", 0.2699, 0.2568, 0.8882], ["Mg", 0.7777, 0.588, 0.6945], ["O", 0.5469, 0.7253, 0.9515], ["O", 0.0834, 0.7277, 0.6301], ["O", 0.3391, 0.9963, 0.8762], ["O", 0.4038, 0.6568, 0.7648], ["Mg", 0.4171, 0.6107, 0.92], ["O", 0.8026, 0.0271, 0.8627], ["O", 0.5045, 0.8274, 0.817], ["Sc", 0.4626, 0.73, 0.6073], ["Sc", 0.7384, 0.4583, 0.8074], ["O", 0.5699, 0.8446, 0.6337], ["O", 0.5316, 0.2277, 0.8647], ["Sc", 0.7095, 0.2734, 0.7377], ["O", 0.2102, 0.9911, 0.638], ["O", 0.2734, 0.9832, 0.5549], ["Sc", 0.6255, 0.4251, 0.5897], ["Sc", 0.2299, 0.6256, 0.6303], ["O", 0.2721, 0.2051, 0.5885], ["O", 0.7452, 0.238, 0.6759], ["Sc", 0.5311, 0.5333, 0.6698], ["Mg", 0.3681, 0.3475, 0.6013], ["O", 0.7569, 0.2763, 0.5008], ["Sc", 0.8769, 0.3954, 0.5396], ["O", 0.972, 0.546, 0.81]]}, "definitions": "The barrier for holes is the channel's valence edge less the insulator's, and that for electrons is the insulator's conduction edge less the channel's. By our own rule, the glass's valence edge passes over one filled level for every 20 anions, which in oxides usually puts it 0.2 to 0.7 eV under the highest, and with nitrogen can put it further. Its conduction edge passes over up to as many empty levels that are spread over fewer than ten atoms.", "run_times": ["r²SCAN and HSE06 on the channel's crystal in our DFT code (8 atoms): 227 s on 16 vCPUs (AMD EPYC).", "melt, quench and vibrations of the glass with PET-MAD, 6 runs (113 atoms): 2,331 to 2,720 s each on 4 vCPUs (AMD EPYC).", "r²SCAN relaxation of the glass in our DFT code, 6 runs (113 atoms): 90 to 636 s each on 16 vCPUs (AMD EPYC).", "levels of the glass in our DFT code, once with HSE06 and twice with dielectric-dependent PBE0, 6 runs (113 atoms): 336 to 521 s each on 16 vCPUs (AMD EPYC).", "melt and quench of the insulator on the channel with PET-MAD, 10 runs (238 atoms): 655 to 1,676 s each on 16 vCPUs (AMD EPYC, Intel Xeon).", "r²SCAN relaxation of the stack in our DFT code, 10 runs (238 atoms): 207 to 907 s each on 16 vCPUs (AMD EPYC, Intel Xeon)."]}